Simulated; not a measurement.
{"formula": "C10H8N2O7P2Sn3", "space_group": "P-1", "property": "effective masses", "method": {"name": "r²SCAN+rVV10 without spin–orbit coupling or phonons, as the bare bands' conductivity masses, averaged over each edge's carriers at 300 K", "program": "The DFT code and BoltzTraP2 26.3.1"}, "notes": ["A carrier's mass is the harmonic mean over directions.", "The distance to the next band is the least at one k-point, among the states within 0.1 eV of the edge.", "A density-of-states mass gives the effective density of states at 300 K, and can lie under the conductivity mass where a band isn't parabolic.", "Values are capped at 50 mₑ. A heavier mass is only rough, and the interpolation's noise can make it far too light.", "Coordinates of k are in the reciprocal axes of the conventional cell.", "The remaining notes are on the crystal's structure and ground state.", "The gap in r²SCAN+rVV10 is typically 20 to 30% too narrow, by our tests."], "caution": "Some of these results are doubtful; see the notes after them.", "structure": {"cell": {"a": 6.977, "b": 9.885, "c": 12.613, "alpha": 104.8, "beta": 90.34, "gamma": 110.47}, "sites": [["N", "2i", 0.0273, 0.2929, 0.3637], ["N", "2i", 0.2233, 0.2874, 0.9054], ["H", "2i", 0.0587, 0.3964, 0.6466], ["H", "2i", 0.1318, 0.2989, 0.0616], ["H", "2i", 0.2036, 0.5738, 0.1115], ["H", "2i", 0.2373, 0.6715, 0.6691], ["H", "2i", 0.3056, 0.2761, 0.3979], ["H", "2i", 0.3249, 0.2977, 0.7532], ["H", "2i", 0.402, 0.5719, 0.7896], ["H", "2i", 0.5102, 0.5469, 0.4154], ["Sn", "2i", 0.1427, 0.9768, 0.6109], ["Sn", "2i", 0.1482, 0.0121, 0.8904], ["Sn", "2i", 0.3984, 0.0149, 0.2445], ["C", "2i", 0.028, 0.5345, 0.3629], ["C", "2i", 0.0718, 0.6178, 0.6493], ["C", "2i", 0.1912, 0.3633, 1.0032], ["C", "2i", 0.2315, 0.3524, 0.3866], ["C", "2i", 0.2313, 0.5163, 0.031], ["C", "2i", 0.2412, 0.5974, 0.3879], ["C", "2i", 0.2961, 0.3622, 0.8308], ["C", "2i", 0.3076, 0.5952, 0.954], ["C", "2i", 0.3444, 0.5027, 0.3975], ["C", "2i", 0.3395, 0.5151, 0.8517], ["P", "2i", 0.3645, 0.7953, 0.9855], ["P", "2i", 0.3777, 0.7979, 0.4175], ["O", "2i", 0.2506, 0.8183, 0.8925], ["O", "2i", 0.2828, 0.8484, 0.3328], ["O", "2i", 0.2886, 0.8368, 0.0983], ["O", "2i", 0.3234, 0.0212, 0.7571], ["O", "2i", 0.334, 0.8622, 0.5355], ["O", "2i", 0.4022, 0.1285, 0.014], ["O", "2i", 0.3951, 0.1778, 0.5856]], "relaxed_in": "r²SCAN+rVV10", "starting_structure": "a measured one from the Crystallography Open Database"}, "values": {"electron_mass_mₑ": 4.0, "electron_masses_by_direction_mₑ": {"at 4° from a": 1.8, "at 14° from the normal to the ac plane": 6.5, "at 3° from the normal to the ab plane": 24}, "electron_density_of_states_mass_mₑ": 3.5, "effective_density_of_conduction_states_at_300_K_per_cm3": 1.6e+20, "conduction_bottom_at": "zone-boundary point k = (0.5, −0.5, 0)", "distance_to_the_next_conduction_band_eV": 0.02, "hole_mass_mₑ": 1.7, "hole_masses_by_direction_mₑ": {"along a": 0.57, "at 6° from the normal to the ab plane": "over 50", "at 10° from the normal to the ac plane": "over 50"}, "hole_density_of_states_mass_mₑ": 4.6, "effective_density_of_valence_states_at_300_K_per_cm3": 2.5e+20, "valence_top_at": "zone-boundary point k = (0, 0.5, 0)", "distance_to_the_next_valence_band_eV": 0.21}, "ground_state": {"method": "r²SCAN+rVV10", "program": "dft", "energy_above_hull_meV_per_atom": 174, "magnetic_order": "none"}, "notes_on_the_results": {"notes": ["Holes, whose edge lies at the zone-boundary point k = (0, 0.5, 0): 0.57 mₑ along a, 89 at 6° from the normal to the ab plane and 350 at 10° from the normal to the ac plane, with a harmonic mean of 1.70. Their density-of-states mass, with all bands and valleys, is 4.59 mₑ. At the edge's own wavevector, the next band lies 0.30 eV lower. Among the states within 0.1 eV of the edge, that vertical distance falls to about 0.21 eV."], "on_the_method": {"known_error": "We have no test on bands as narrow as its electrons', whose masses depend strongly on the functional, and whose real carriers often hop as small polarons, while in our tests the holes' masses of nine semiconductors were 13% off HSE06's."}}, "run_times": {"this_property": ["r²SCAN+rVV10 single point with band energies, 6 runs (64 atoms, 18 k-points): from 11 s (bands at 1 k-point) to 2.0 min (bands at 320 k-points) on 16 vCPUs, summing to 6.6 min.", "BoltzTraP2, band interpolation and Boltzmann transport (64 atoms, 5 bands, 557 irreducible k-points): 4 s on 4 vCPUs (Intel Xeon).", "Together these used 1.8 vCPU-hours."]}}